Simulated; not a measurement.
{"material": "amorphous SiO₂/largely crystalline HfO₂ with an oxide layer of 50% In and 50% La, at 10.9×10¹⁴ cations/cm²", "family": "thinner and thicker dipole layers between amorphous silica and largely crystalline hafnia", "design": {"dopant": "In", "codopant": "La", "share": 50, "cations": 12}, "added_cations_1e14_per_cm2": {"In": 5.44, "La": 5.44}, "method": "Learned potentials made this structure. NEP89 quenched the two films, and PET-MAD relaxed them, and then, with every mass set to 25 u, melted the middle of the stack at 5000 K, held it at 3200 K for 4.5 ps, cooled it to 1400 K in 9 ps and then to 100 K, and relaxed it. r²SCAN at 500 eV (PAW, Γ point, dipole correction) then relaxed it for up to 12 steps, towards 0.12 eV/Å. Atoms tagged 0 stayed where the potentials put them, and those tagged 2 moved as one body. The undoped stacks' and crystalline oxides' values were calculated beforehand in the DFT code, with the same PAW files. A threshold shift is the vacuum step of a blank, which is the same stack with a layer of HfO₂, less this stack's. The blank's layer has as many cations as this one. What HSE06 adds to the blank is taken from a blank with eight. No cell was tested for whether bonds still join the silica to the hafnia.", "check_against_measurements": "At this dose the method failed its check. With La, Al and Y, mean shifts from the blank were 0.37 V off, where predicting no shift gives 0.29, though the three came out in the measured order. From the stack with no layer, which wasn't the check's zero, they were 0.20 V off. The measured values were interpolated or scaled from other doses, and the other elements and quantities are unchecked at this one. No measured shift was compared for In. Measured with La alone, in other stacks: −55 mV for each 10¹⁴/cm² (Suarez-Segovia et al., IEEE Electron Device Letters), and −0.35 V from a cap of unknown dose (Sato et al., VLSI Symposium 2008).", "limits": "There is no silicon channel, gate metal or fixed charge, and the layer was put at the interface by hand. The potentials have no explicit long-range electrostatics. PET-MAD's energies favour large dipoles more than r²SCAN's do, so it probably exaggerates differences between layers. The slab's free faces can set its gap. The melt's height is fixed by an assumed volume for each oxide, which the added thickness mostly repeats.", "note": "This is one small glass. Its step scatters from glass to glass by 0.6 to 1.2 V, depending on the layer, so only the mean of many is a prediction. A state's shares are as the DFT code divides it among the atoms, and another division would give other shares.", "zero_of_the_shifts": "The blank only adds HfO₂ to HfO₂, which should shift nothing, yet its vacuum step lies 0.41 ± 0.05 V from that of the stack with no layer, for an unknown cause. So the zero of these shifts is unsure by about that much, and those from the blank were mostly more negative than the measured ones.", "threshold_shift_of_all_cells_V": {"mean": -0.712, "standard_error": 0.066, "cells": 126, "mean_from_the_stack_with_no_layer": -0.309}, "r2SCAN": {"vacuum_step_hafnia_less_silica_eV": -1.679, "slab_gap_eV": 3.26, "highest_filled_state_shares": {"O": 0.92, "Si": 0.02, "Hf": 0.0, "La": 0.05, "In": 0.0}, "lowest_empty_state_shares": {"O": 0.56, "Si": 0.01, "Hf": 0.07, "La": 0.05, "In": 0.32}, "threshold_shift_V": -1.112, "largest_force_left_eV_per_angstrom": 0.11, "dopants": {"In": {"effective_coordination_number": 4.67, "oxygen_bond_angstrom": 2.133, "share_of_its_oxygens_on_Si": 0.16, "share_of_its_oxygens_on_Hf": 0.68}, "La": {"effective_coordination_number": 5.64, "oxygen_bond_angstrom": 2.437, "share_of_its_oxygens_on_Si": 0.32, "share_of_its_oxygens_on_Hf": 0.52}}, "Si_O_Si_bridges": 43, "oxygens_on_one_Si": 10, "O_O_bonds": 0}, "structure_from_the_learned_potentials": {"cell_angstrom": [10.5, 10.5, 31.0], "elements": "O O O O O O Si O O O O Si O Si O O O O O O Si Si O O O Si O O Si Si O O Si O O O Si Si O O O Si O Si O Si O O O O O Si Si Si O O Si Si O Si O Si O Si O O O Si O O O Si O Hf Hf O O Hf O Hf Hf O O Hf O O Hf O O O O O Hf Hf Hf O O O O O O Hf O Hf O O O Hf O Hf O Hf Hf Hf O O Hf O O O O O O Hf O O O O O O O O Hf O O O Hf Hf O O Hf Hf O O O O O O O O La La O O O In O O In In O La O La La O O In O O O La In In", "tags": "011100101001001010101011100101000010110010110100011001110010010011011101122211221122222221111111222122221222111221111121211112221121122121222111111111111111111111111111111111", "positions_angstrom": [[5.513, 0.102, 5.754], [9.709, 0.646, 10.024], [10.488, 6.29, 12.381], [6.34, 7.104, 10.438], [1.048, 9.253, 6.518], [4.401, 6.578, 8.642], [4.318, 3.356, 9.849], [0.268, 1.223, 5.713], [6.152, 8.895, 12.492], [9.171, 1.807, 7.699], [7.974, 6.078, 5.585], [3.33, 5.929, 17.328], [6.774, 4.021, 6.563], [9.333, 6.546, 8.327], [8.303, 9.987, 11.825], [2.059, 8.61, 8.832], [8.01, 6.951, 12.381], [5.366, 3.629, 8.645], [9.313, 6.513, 9.967], [2.837, 3.448, 9.205], [5.137, 7.677, 9.534], [8.251, 4.642, 6.364], [4.513, 4.55, 10.966], [8.604, 4.503, 11.749], [4.549, 4.29, 13.745], [6.03, 10.327, 8.768], [4.247, 4.987, 6.6], [6.283, 0.096, 10.348], [10.263, 1.562, 8.852], [2.55, 8.86, 10.358], [8.074, 7.434, 7.772], [4.642, 2.486, 6.346], [9.298, 1.867, 6.079], [9.106, 3.44, 5.642], [9.656, 1.541, 12.623], [2.879, 0.58, 6.253], [6.742, 10.351, 11.917], [1.463, 6.25, 11.685], [4.71, 0.629, 8.228], [7.489, 8.835, 5.658], [3.422, 1.183, 13.106], [4.408, 0.924, 6.638], [0.334, 9.847, 12.198], [3.055, 1.316, 11.552], [7.22, 0.104, 7.715], [4.238, 5.169, 12.4], [5.75, 8.758, 8.531], [9.016, 5.047, 7.753], [2.831, 7.26, 6.697], [1.856, 2.452, 11.381], [2.61, 10.411, 10.816], [1.318, 0.357, 6.634], [1.547, 7.996, 7.424], [1.528, 3.499, 10.171], [1.718, 7.752, 11.195], [1.353, 5.059, 10.587], [7.268, 7.373, 6.339], [4.265, 6.544, 7.02], [6.978, 7.816, 17.98], [5.257, 3.793, 7.032], [1.049, 0.831, 8.171], [6.486, 7.38, 12.017], [5.643, 7.14, 6.378], [7.098, 10.354, 6.103], [4.333, 1.989, 10.724], [4.087, 8.355, 10.535], [0.276, 7.023, 7.707], [9.7, 0.288, 11.589], [5.327, 6.407, 12.691], [0.211, 3.018, 9.404], [8.124, 0.929, 5.441], [9.087, 5.988, 11.514], [3.497, 7.251, 18.245], [0.43, 1.758, 25.128], [0.431, 7.013, 25.126], [5.683, 2.912, 25.55], [4.027, 2.07, 16.994], [9.317, 3.496, 20.117], [9.184, 8.163, 25.551], [9.181, 9.598, 24.022], [0.41, 0.374, 21.37], [2.528, 6.874, 20.888], [2.176, 8.161, 25.552], [7.43, 7.015, 25.131], [7.43, 0.509, 23.542], [3.93, 0.509, 23.54], [2.181, 4.348, 24.03], [5.681, 8.163, 25.559], [9.181, 5.721, 25.5], [7.343, 4.654, 19.833], [5.711, 9.596, 21.929], [0.192, 7.659, 20.097], [3.854, 5.458, 21.378], [7.284, 0.382, 21.394], [4.077, 0.195, 21.36], [5.422, 6.729, 20.924], [7.434, 3.235, 23.735], [3.931, 5.76, 23.544], [0.434, 5.752, 23.547], [9.207, 6.301, 17.233], [0.432, 3.226, 23.737], [3.93, 7.011, 25.131], [5.678, 0.471, 25.496], [2.18, 9.596, 24.021], [4.194, 4.117, 19.836], [0.43, 8.476, 23.728], [2.183, 5.719, 25.501], [5.682, 4.352, 24.025], [4.507, 8.099, 15.076], [2.102, 8.363, 19.554], [0.112, 4.852, 19.467], [5.68, 9.6, 24.027], [9.184, 4.35, 24.029], [7.286, 5.923, 21.426], [9.13, 10.05, 21.781], [9.137, 4.796, 21.794], [5.242, 0.71, 18.088], [5.743, 4.463, 21.938], [2.179, 2.908, 25.558], [3.924, 1.435, 19.646], [3.931, 3.234, 23.74], [0.141, 2.186, 20.817], [1.82, 10.164, 15.758], [8.162, 1.693, 16.906], [2.161, 4.495, 21.944], [9.18, 0.468, 25.495], [3.932, 8.483, 23.742], [0.43, 0.502, 23.543], [6.498, 10.367, 19.529], [5.555, 1.626, 21.64], [7.43, 5.762, 23.547], [1.338, 8.549, 17.686], [2.955, 8.607, 16.354], [9.181, 2.911, 25.555], [5.679, 5.721, 25.499], [2.21, 10.016, 21.926], [7.431, 1.765, 25.124], [5.939, 3.088, 20.325], [7.43, 8.483, 23.74], [2.179, 0.466, 25.493], [3.93, 1.761, 25.126], [3.025, 2.86, 18.47], [4.763, 5.297, 16.878], [1.178, 10.263, 19.628], [9.699, 4.758, 14.935], [7.886, 7.563, 20.528], [2.754, 5.812, 12.606], [7.086, 3.098, 15.701], [4.398, 9.638, 17.219], [6.479, 0.572, 16.43], [8.489, 3.164, 13.644], [6.65, 8.766, 15.874], [2.607, 6.486, 15.972], [2.436, 4.731, 17.913], [8.904, 8.618, 14.975], [4.873, 6.086, 14.898], [9.488, 1.73, 15.459], [6.921, 6.31, 15.332], [9.062, 7.732, 18.766], [9.018, 6.63, 14.95], [3.945, 9.254, 19.953], [7.076, 4.914, 17.33], [1.272, 2.23, 17.885], [10.44, 10.315, 14.344], [4.945, 1.913, 14.622], [6.452, 1.016, 13.004], [9.143, 0.015, 17.664], [5.854, 8.302, 19.687], [8.93, 3.225, 18.054], [7.847, 2.169, 20.754], [6.322, 2.473, 18.43], [0.225, 4.44, 17.055], [0.7, 0.204, 17.617], [0.616, 5.875, 21.272]]}, "structure_after_r2SCAN": {"cell_angstrom": [10.5, 10.5, 31.0], "elements": "O O O O O O Si O O O O Si O Si O O O O O O Si Si O O O Si O O Si Si O O Si O O O Si Si O O O Si O Si O Si O O O O O Si Si Si O O Si Si O Si O Si O Si O O O Si O O O Si O Hf Hf O O Hf O Hf Hf O O Hf O O Hf O O O O O Hf Hf Hf O O O O O O Hf O Hf O O O Hf O Hf O Hf Hf Hf O O Hf O O O O O O Hf O O O O O O O O Hf O O O Hf Hf O O Hf Hf O O O O O O O O La La O O O In O O In In O La O La La O O In O O O La In In", "tags": "011100101001001010101011100101000010110010110100011001110010010011011101122211221122222221111111222122221222111221111121211112221121122121222111111111111111111111111111111111", "positions_angstrom": [[5.513, 0.102, 5.754], [9.749, 0.594, 10.009], [10.478, 6.29, 12.359], [6.335, 7.071, 10.42], [1.048, 9.253, 6.518], [4.401, 6.578, 8.642], [4.318, 3.341, 9.838], [0.268, 1.223, 5.713], [6.151, 8.867, 12.451], [9.171, 1.807, 7.699], [7.974, 6.078, 5.585], [3.229, 5.589, 17.221], [6.774, 4.021, 6.563], [9.333, 6.546, 8.327], [8.325, 9.888, 11.77], [2.059, 8.61, 8.832], [7.99, 6.889, 12.37], [5.366, 3.629, 8.645], [9.32, 6.545, 9.957], [2.837, 3.448, 9.205], [5.138, 7.677, 9.53], [8.251, 4.642, 6.364], [4.528, 4.529, 10.948], [8.627, 4.481, 11.656], [4.542, 4.222, 13.694], [6.03, 10.327, 8.768], [4.247, 4.987, 6.6], [6.306, 0.1, 10.336], [10.263, 1.562, 8.852], [2.553, 8.845, 10.351], [8.074, 7.434, 7.772], [4.642, 2.486, 6.346], [9.298, 1.867, 6.079], [9.106, 3.44, 5.642], [9.678, 1.435, 12.59], [2.879, 0.58, 6.253], [6.776, 10.302, 11.884], [1.459, 6.224, 11.669], [4.71, 0.629, 8.228], [7.489, 8.835, 5.658], [3.416, 1.108, 13.056], [4.408, 0.924, 6.638], [0.336, 9.741, 12.221], [3.05, 1.292, 11.512], [7.22, 0.104, 7.715], [4.226, 5.134, 12.382], [5.75, 8.758, 8.531], [9.016, 5.047, 7.753], [2.831, 7.26, 6.697], [1.87, 2.451, 11.378], [2.572, 10.408, 10.773], [1.318, 0.357, 6.634], [1.547, 7.996, 7.424], [1.528, 3.49, 10.165], [1.744, 7.714, 11.176], [1.329, 5.043, 10.569], [7.268, 7.373, 6.339], [4.265, 6.544, 7.02], [6.905, 7.232, 18.047], [5.257, 3.793, 7.032], [1.049, 0.831, 8.171], [6.472, 7.346, 11.999], [5.643, 7.14, 6.378], [7.098, 10.354, 6.103], [4.332, 1.964, 10.696], [4.098, 8.37, 10.532], [0.276, 7.023, 7.707], [9.729, 0.181, 11.563], [5.31, 6.378, 12.671], [0.2, 3.007, 9.419], [8.124, 0.929, 5.441], [9.09, 5.978, 11.476], [3.339, 6.766, 18.321], [0.285, 1.365, 25.091], [0.286, 6.62, 25.089], [5.538, 2.518, 25.512], [3.903, 1.741, 16.935], [9.191, 3.137, 20.045], [9.04, 7.769, 25.514], [9.037, 9.205, 23.985], [0.247, 0.028, 21.345], [2.4, 6.486, 20.941], [2.031, 7.767, 25.515], [7.285, 6.621, 25.094], [7.285, 0.115, 23.504], [3.785, 0.115, 23.502], [2.036, 3.954, 23.992], [5.536, 7.769, 25.521], [9.036, 5.327, 25.462], [7.234, 4.312, 19.786], [5.569, 9.253, 21.89], [0.101, 7.228, 20.139], [3.73, 5.073, 21.328], [7.139, 0.015, 21.332], [3.924, -0.157, 21.316], [5.302, 6.35, 20.887], [7.289, 2.842, 23.698], [3.786, 5.367, 23.507], [0.289, 5.358, 23.509], [9.165, 5.883, 17.106], [0.287, 2.832, 23.7], [3.785, 6.618, 25.093], [5.533, 0.077, 25.459], [2.035, 9.202, 23.984], [4.04, 3.75, 19.751], [0.286, 8.082, 23.691], [2.039, 5.325, 25.464], [5.537, 3.958, 23.988], [4.636, 8.016, 15.141], [1.975, 7.956, 19.574], [-0.072, 4.544, 19.394], [5.535, 9.206, 23.99], [9.04, 3.956, 23.991], [7.15, 5.539, 21.414], [8.977, 9.696, 21.748], [8.999, 4.379, 21.769], [5.153, 0.44, 18.004], [5.6, 4.067, 21.892], [2.034, 2.514, 25.52], [3.784, 1.044, 19.548], [3.786, 2.84, 23.703], [0.013, 1.834, 20.752], [1.79, 9.879, 15.73], [8.031, 1.496, 16.743], [2.048, 4.057, 21.899], [9.035, 0.075, 25.458], [3.787, 8.089, 23.704], [0.285, 0.108, 23.506], [6.386, 9.977, 19.448], [5.421, 1.271, 21.55], [7.285, 5.368, 23.51], [1.355, 8.24, 17.661], [2.982, 8.376, 16.34], [9.036, 2.517, 25.517], [5.534, 5.327, 25.462], [2.053, 9.678, 21.887], [7.286, 1.371, 25.087], [5.83, 2.745, 20.254], [7.285, 8.089, 23.703], [2.034, 0.072, 25.456], [3.785, 1.367, 25.088], [2.871, 2.504, 18.399], [4.692, 5.012, 16.787], [0.908, 9.821, 19.614], [9.718, 4.583, 14.707], [7.808, 7.166, 20.591], [2.737, 5.758, 12.587], [6.975, 2.92, 15.56], [4.402, 9.203, 17.44], [6.33, 0.344, 16.292], [8.415, 3.054, 13.463], [6.823, 8.514, 16.076], [2.677, 6.319, 15.858], [2.306, 4.314, 17.592], [8.946, 8.422, 14.934], [4.881, 6.0, 14.88], [9.477, 1.8, 15.416], [6.942, 6.139, 15.269], [9.0, 6.938, 18.88], [9.026, 6.438, 14.8], [3.774, 8.829, 20.029], [6.966, 4.683, 17.27], [1.131, 1.81, 17.861], [10.394, 10.222, 14.362], [4.929, 1.823, 14.577], [6.523, 1.003, 12.938], [9.021, -0.224, 17.215], [5.669, 7.928, 19.611], [8.798, 2.89, 17.99], [7.711, 1.796, 20.662], [6.248, 2.165, 18.347], [0.074, 3.903, 16.786], [0.567, -0.219, 17.6], [0.505, 5.434, 21.269]]}, "run_times": ["melt and quench of 2 cells with the learned potential PET-MAD, 64 runs (174 atoms): 2,218 to 4,965 s each on 4 vCPUs (AMD EPYC, Intel Xeon).", "r²SCAN relaxation, 128 runs (174 atoms): 149 to 1,180 s each on 16 vCPUs (AMD EPYC, Intel Xeon).", "HSE06 single point, 4 runs (174 atoms): 470 to 795 s each on 16 vCPUs (AMD EPYC, Intel Xeon)."]}